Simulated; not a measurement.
{"formula": "Sb2O3", "space_group": "Pccn", "property": "point defect", "of": {"defect": "interstitial Cu"}, "method": {"name": "r²SCAN supercell at one k-point, searched from several starting structures in PBEsol, relaxed in VASP, given its energies by single points in our DFT code, corrected for its size, and set against HSE06's band edges", "program": "VASP 6.6.1 for the supercells' structures, with our DFT code for their energies, our DFT code for the band edges and the permittivity, and pydefect 0.10.1 for the correction", "known_error": "Twenty-nine levels of Ti to Cu, nearly all in tetrahedral semiconductors, were 0.2 eV from measured ones on average, but both in gaps of over 3.5 eV were 0.8 too high; formation energies were 0.5 eV off for Schottky and Frenkel pairs, nearly all in halides, and a like calculation of neutral oxygen vacancies was 0.8 eV off. All those tests but the oxygen vacancies' had VASP's energies for the supercells, and not our DFT code's. The cells weren't relaxed again in our DFT code, which would usually change the energies only slightly. A capture's relaxation and emission peak are more sensitive to that."}, "notes": ["Charges from +3 to −1 were calculated, in a supercell of 80 atoms whose images lie 10.9 Å apart. There, at one mean-value k-point, away from Γ, VASP relaxed 17 defect structures with PBEsol, and then, with r²SCAN, the best at each charge that the defect held. A relaxation stops, often at its first step in the second functional, once it is predicted to gain under 4 meV more in the first or 8 meV in the second, and that gain is counted. One that runs out of steps may have up to 50 meV left. The size correction (after Kumagai and Oba) uses a static permittivity taken as 13 to over 200 by axis. In our DFT code's perturbation theory with r²SCAN a polar vibration is too near zero in frequency to fix the permittivity, and that vibration is taken as real and very soft.", "The remaining notes are on the crystal's structure and ground state.", "The gap in r²SCAN is typically 20 to 30% too narrow, by our tests."], "caution": "Some of these results are doubtful; see the notes after them.", "values": {"host_band_gap_eV": 3.19, "stable_charges": null, "transition_levels": [{"charges": "+3/+2", "above_valence_band_eV": 0.02, "below_conduction_band_eV": 3.18}, {"charges": "+2/+1", "above_valence_band_eV": 0.79, "below_conduction_band_eV": 2.4}, {"charges": "+1/-1", "above_valence_band_eV": null, "below_conduction_band_eV": null}], "formation_energy_with_fermi_level_at_valence_band_top_eV": {"+3": -1.03, "+2": -1.01, "+1": -0.22, "0": null, "-1": 4.9}, "formation_energy_with_fermi_level_in_mid_gap_eV": 1.37, "growth_for_these_energies": {"favours_the_defect": "most", "chemical_potentials_from_elements_at_0_K_eV": {"Cu": 0.0}, "in_equilibrium_with": ["elemental Cu"]}, "unpaired_electrons": {"+3": 0, "+2": 1, "+1": 0, "-1": 0}}, "structure": {"cell": {"a": 5.029, "b": 12.519, "c": 5.438}, "sites": [["Sb", "8e", 0.0465, 0.1274, 0.1786], ["O", "4c", 0.25, 0.25, 0.0247], ["O", "8e", 0.152, 0.0592, 0.8567]], "relaxed_in": "r²SCAN", "starting_structure": "a measured one from the Crystallography Open Database"}, "ground_state": {"method": "r²SCAN", "program": "our DFT code", "energy_above_hull_meV_per_atom": 0, "magnetic_order": "none"}, "notes_on_the_results": {"notes": ["Aligned by the mean electrostatic potential, HSE06's valence-band top lies 0.38 eV below r²SCAN's, and its conduction-band bottom 0.20 eV above r²SCAN's, whose gap is 2.61 eV with the supercell's settings. These values leave out spin–orbit coupling, which hardly changes the ground state's gap. Unless it is said below, a deep level stays put while those edges move, so its depth changes by that edge's shift.", "The formation energies and levels are from single points in our DFT code with r²SCAN, at the same k-point, on the structures that VASP relaxed: the perfect cell's and the defect's at charges of +3, +2, +1, 0 and −1. The elements' energies are our DFT code's too, as the chemical potentials are. The structures, the spins, the orbitals that decide which states count and the relaxation that follows a capture are VASP's. So are r²SCAN's own gap and band edges above.", "At a charge of +1, it has 3 O at 2.07 to 2.24 Å and 1 Sb at 2.39 Å. At a charge of +2, with one unpaired electron and 62% of the atoms' spin on one Cu, it has 4 O at 1.92 to 2.02 Å. At a charge of +3, it has 4 O at 1.87 to 1.95 Å. At a charge of −1, it has 4 Sb at 2.60 Å and 2 O at 2.88 Å.", "Where Cu has a partly filled d or f shell, its levels are less sure, since r²SCAN misplaces such a shell. That near the valence-band top, and at so high a charge, (+3/+2) may not lie in the gap at all, given the error of the correction for the cell's size.", "With the Fermi level near enough to the valence-band top its energy is below zero, so it would form until it had pushed the Fermi level back.", "The level (+3/+2) lies inside r²SCAN's own valence band, and would leave the gap if it moved with that edge to HSE06's. Each charge's spin was chosen at a k-point that splits degenerate levels, and in PBEsol unless another came close there, so a higher one may be the true one. Only its likeliest places were calculated, so a lower one may have been missed. Only the nearest neighbours are listed, so longer bonds may be left out. HSE06 often makes so wide a gap too narrow, by a few tenths of an eV or, in the widest, by over 2 eV, so levels may lie further from one edge or both than is given, and one just inside the true gap may be missed. The edges' error also passes into the formation energies of charged states, and of those with a shallow or localised carrier.", "Another form of this crystal is 2 meV per atom lower, so this one may be unstable to a distortion that this supercell can't hold.", "At some charges this defect may be lower with a carrier that traps itself beside it, since such a trap wasn't sought at every charge. So the values that this is likeliest to change aren't given, and the others are for the structures that were found."]}, "run_times": {"this_property": ["Our DFT code, r²SCAN single point, 2 runs (20 atoms): 15 s (36 k-points) and 28 s (120 k-points) on 4 vCPUs (AMD EPYC).", "Our DFT code, HSE06 single point (20 atoms, 36 k-points): 77 s on 16 vCPUs (AMD EPYC).", "Our DFT code, r²SCAN single point with band energies (20 atoms, 64 k-points, bands at 4 k-points): 23 s on 4 vCPUs (AMD EPYC).", "Our DFT code, r²SCAN DFPT Γ-point phonons, permittivity and Born charges with their ground state (20 atoms, 48 k-points, further k-points of its own for the field's response): 67 s on 16 vCPUs (AMD EPYC).", "Our DFT code, r²SCAN DFPT Γ-point phonons with their ground state (20 atoms, 160 k-points): 1.9 min on 16 vCPUs (AMD EPYC).", "pydefect, finite-size charge corrections, 19 runs: 3 to 4 s each on 4 vCPUs (Intel Xeon), summing to 59 s.", "Our DFT code, r²SCAN single point, 6 runs (1 k-point): from 64 s (80 atoms) to 2.0 min (81 atoms, spin-polarised, charged cell) on 4 vCPUs (Intel Xeon), summing to 9.8 min.", "Its runs, timed or not, include those on the perfect crystal, and any on an element, but not those behind its hull of competing phases."]}}